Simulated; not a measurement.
{"material": "NbPtSi on β-Ga₂O₃(001)", "family": "contacts to zinc oxide and gallium oxide", "design": {"semiconductor": "beta-Ga2O3", "face": "(001)", "contact": "NbPtSi"}, "name": "NbPtSi on β-Ga₂O₃(001)", "semiconductor": "beta-Ga2O3", "semiconductor_face": "(001)", "contact": "NbPtSi", "contact_structure": "relaxed from COD 1522281", "contact_space_group": "Pnma", "spin": "none, so any magnetic order is left out", "terminating_element": null, "segregated_element": null, "method": "Periodic cells of alternating semiconductor and contact, each with two interfaces and its own orientation of the contact, which takes the strain. The learned potential PET-MAD chose each cell's endings and arrangement. The DFT code then relaxed all but the semiconductor's middle in r²SCAN (PAW, 480 eV). A barrier joins r²SCAN's Fermi level to the bulk's HSE06 band edges through the electrostatic potential in that middle. It and the interface energy are means of the cell's two interfaces. The interface energy is against the bulk semiconductor and the strained contact, whose strain energy is the learned potential's, at the chemical potentials given, which are in the middle of any range that is left free, and against the pure element for any added atoms. That with no reservoir has each cell at the potentials that favour it least, of those that the two crystals allow. A relaxation has settled once its forces are under 0.12 eV/Å and the next step promises under 0.03 eV, or once they are under 0.35 eV/Å and two steps have gained under 0.03 eV.", "check_against_measurements": {"summary": "This method failed its comparison with measurements on such contacts. Against published electron barriers of 28 contacts on ZnO and β-Ga₂O₃, it was 0.57 eV off (root mean square), and 0.28 eV too low on average. The difference between two contacts was 0.75 eV off, which is worse than the 0.25 eV of predicting none, as it makes barriers vary with the metal far more than measured ones do. Compounds and interface energies are unchecked. That comparison came before the search was made to favour stoichiometric faces, and a rerun of most of its cases was still worse than predicting none. The calculated gaps of ZnO and β-Ga₂O₃ are only 2.50 and 4.19 eV, against a measured 3.35 (as quoted in Allen's thesis, University of Canterbury, 2008) and 4.88 (as quoted by Mock et al., Physical Review B 96, 245205, 2017), so hole barriers are probably too low. So these values are this method's, and aren't known to be a real contact's.", "properties": {}}, "notes": ["every interface is clean and at 0 K; the search lets the outer 3 to 4 Å of each crystal mix, which for a reactive metal can take up most or all of the contact, as that may be only 11 Å thick", "the search is short and can miss the lowest arrangement, and the barriers have no image lowering or band bending", "the k-mesh is shifted to leave out the zone's centre, so states at a band's very edge aren't sampled; a negative barrier means that the Fermi level lies in the band, and its size is rough", "in choosing the cells, any more or less O than a stoichiometric face has was priced at whichever end of the semiconductor's range of chemical potentials favours it least"], "caution": "Some of these results are doubtful; see the notes after them.", "electron_barrier_eV": 0.43, "hole_barrier_eV": 3.76, "hse06_band_gap_eV": 4.19, "interface_energy_J_per_m2": 1.8, "interface_energy_with_no_reservoir_J_per_m2": 2.18, "values_are": "means over the cells", "cells_without_a_result": 0, "barrier_standard_error_eV": 0.16, "barrier_standard_error_is": "from the 0.27 eV by which such a contact's cells usually scatter", "chemical_potentials_against_the_elements_eV": {"Ga": -2.61, "O": -1.74, "Nb": -0.86, "Pt": -0.86, "Si": -0.86}, "cells": [{"contact_face": "(101)", "contact_strains_percent": [1.7, -2.3], "area_angstrom2": 74.5, "formula": "Ga64Nb21O96Pt26Si23", "electron_barrier_eV": 0.24, "hole_barrier_eV": 3.94, "interface_energy_J_per_m2": 1.67, "k_mesh": [4, 4, 1], "largest_force_eV_per_angstrom": 0.073, "relaxation_settled": true, "thickest_mixed_layer_angstrom": 0.0, "contact_atoms": 70, "contact_atoms_over_3.6_angstrom_from_the_semiconductors": 47, "structure_from_the_learned_potential": {"lattice_angstrom": [[4.557, 6.128, 0.0], [-7.596, 6.128, 0.0], [-4.75, 1.135, 37.434]], "species": ["Nb", "Nb", "Pt", "Pt", "Si", "Si", "Pt", "Pt", "Pt", "Pt", "Pt", "Si", "Pt", "Pt", "Si", "Nb", "Si", "Nb", "O", "O", "O", "O", "Ga", "Ga", "Ga", "Ga", "O", "O", "O", "O", "Ga", "Ga", "Ga", "Ga", "O", "O", "O", "O", "O", "O", "O", "O", "Ga", "Ga", "Ga", "Ga", "O", "O", "O", "O", "Ga", "Ga", "Ga", "Ga", "O", "O", "O", "O", "O", "O", "O", "O", "Ga", "Ga", "Ga", "Ga", "O", "O", "O", "O", "Ga", "Ga", "Ga", "Ga", "O", "O", "O", "O", "O", "O", "O", "O", "Ga", "Ga", "Ga", "Ga", "O", "O", "O", "O", "Ga", "Ga", "Ga", "Ga", "O", "O", "O", "O", "O", "O", "O", "O", "Ga", "Ga", "Ga", "Ga", "O", "O", "O", "O", "Ga", "Ga", "Ga", "Ga", "O", "O", "O", "O", "O", "O", "O", "O", "Ga", "Ga", "Ga", "Ga", "O", "O", "O", "O", "Ga", "Ga", "Ga", "Ga", "O", "O", "O", "O", "O", "O", "O", "O", "Ga", "Ga", "Ga", "Ga", "O", "O", "O", "O", "Ga", "Ga", "Ga", "Ga", "O", "O", "O", "O", "O", "O", "O", "O", "Ga", "Ga", "Ga", "O", "Ga", "O", "O", "Ga", "O", "Ga", "Ga", "Ga", "O", "O", "O", "O", "Si", "Nb", "Si", "Nb", "Nb", "Pt", "Pt", "Si", "Pt", "Si", "Pt", "Pt", "Pt", "Pt", "Si", "Si", "Pt", "Pt", "Nb", "Nb", "Si", "Si", "Nb", "Nb", "Nb", "Nb", "Si", "Si", "Nb", "Nb", "Pt", "Pt", "Si", "Si", "Pt", "Pt", "Pt", "Pt", "Si", "Si", "Pt", "Pt", "Nb", "Nb", "Si", "Si", "Nb", "Nb", "Nb", "Nb", "Si", "Si"], "cartesian_positions_angstrom": [[-0.913, 5.709, -15.163], [-3.214, 2.69, -15.142], [-1.519, 8.639, -14.833], [-3.807, 5.574, -14.736], [-6.013, 4.865, -14.342], [-3.759, 8.024, -14.079], [-0.578, 2.969, -14.068], [1.698, 6.051, -13.97], [-0.039, 0.331, -13.503], [2.028, 3.121, -12.951], [-2.051, 6.67, -12.939], [-2.149, 4.33, -12.813], [-4.452, 3.562, -12.705], [-2.802, 9.849, -12.608], [0.111, 7.088, -12.301], [-4.921, 6.279, -12.176], [3.005, 5.145, -12.119], [-2.023, 1.812, -12.103], [-3.464, 6.432, -10.911], [2.932, 6.202, -10.762], [0.016, 6.401, -10.702], [-6.094, 6.369, -10.66], [1.531, 3.285, -10.441], [-0.005, 9.545, -10.283], [-1.494, 3.649, -10.29], [-3.03, 9.464, -10.217], [-0.121, 2.352, -10.1], [-2.91, 2.321, -10.036], [-1.485, 8.509, -9.711], [-4.584, 8.547, -9.676], [-0.009, 0.505, -9.459], [-1.446, 6.699, -9.379], [1.484, 6.551, -9.408], [-4.584, 6.689, -9.301], [1.453, 4.647, -8.942], [-1.542, 4.813, -8.895], [-3.04, 10.854, -8.871], [-4.537, 4.713, -8.858], [3.026, 6.738, -8.156], [-3.015, 6.767, -8.108], [0.032, 6.756, -8.068], [-6.119, 6.765, -8.075], [3.048, 4.801, -7.464], [-1.539, 10.962, -7.423], [0.027, 4.816, -7.422], [-3.056, 4.839, -7.417], [-3.033, 2.925, -7.215], [-0.019, 2.91, -7.218], [-1.518, 9.076, -7.079], [-4.554, 9.06, -7.062], [-1.529, 1.944, -6.81], [0.009, 8.119, -6.767], [1.504, 1.986, -6.767], [-3.031, 8.098, -6.758], [-3.052, 11.33, -6.283], [-4.562, 5.204, -6.283], [1.534, 5.17, -6.3], [-1.513, 5.162, -6.3], [0.007, 7.598, -5.036], [-1.524, 1.49, -5.055], [-3.034, 7.575, -5.026], [-6.086, 7.605, -5.032], [-3.038, 10.878, -4.484], [-4.557, 4.751, -4.484], [1.519, 4.751, -4.484], [-1.519, 4.751, -4.484], [0.0, 3.757, -4.196], [-4.557, 9.885, -4.196], [-3.038, 3.757, -4.196], [-1.519, 9.885, -4.196], [0.0, 1.848, -3.866], [-4.557, 7.976, -3.866], [1.519, 7.976, -3.866], [-1.519, 7.976, -3.866], [-3.038, 12.213, -3.178], [-4.557, 6.085, -3.178], [1.519, 6.085, -3.178], [-1.519, 6.085, -3.178], [0.0, 8.141, -2.462], [-1.519, 2.013, -2.462], [-3.038, 8.141, -2.462], [-6.076, 8.141, -2.462], [0.0, 6.251, -1.775], [3.038, 6.251, -1.775], [-3.038, 6.251, -1.775], [-6.076, 6.251, -1.775], [0.0, 4.341, -1.445], [3.038, 4.341, -1.445], [-3.038, 4.341, -1.445], [-1.519, 10.469, -1.445], [0.0, 9.476, -1.156], [-1.519, 3.348, -1.156], [-3.038, 9.476, -1.156], [1.519, 3.348, -1.156], [0.0, 0.476, -0.616], [-4.557, 6.604, -0.616], [1.519, 6.604, -0.616], [-1.519, 6.604, -0.616], [0.0, 9.008, 0.616], [-1.519, 2.88, 0.616], [-3.038, 9.008, 0.616], [1.519, 2.88, 0.616], [0.0, 0.008, 1.156], [-4.557, 6.136, 1.156], [1.519, 6.136, 1.156], [-1.519, 6.136, 1.156], [0.0, 5.143, 1.445], [3.038, 5.143, 1.445], [-3.038, 5.143, 1.445], [-6.076, 5.143, 1.445], [0.0, 3.233, 1.775], [-4.557, 9.361, 1.775], [-3.038, 3.233, 1.775], [-1.519, 9.361, 1.775], [0.0, 1.343, 2.462], [-4.557, 7.471, 2.462], [1.519, 7.471, 2.462], [-1.519, 7.471, 2.462], [0.0, 9.527, 3.178], [-1.519, 3.399, 3.178], [-3.038, 9.527, 3.178], [1.519, 3.399, 3.178], [0.0, 7.636, 3.866], [-1.519, 1.509, 3.866], [-3.038, 7.636, 3.866], [-6.076, 7.636, 3.866], [0.0, 5.727, 4.196], [3.038, 5.727, 4.196], [-3.038, 5.727, 4.196], [-6.076, 5.727, 4.196], [-4.557, 4.734, 4.484], [-1.519, 4.734, 4.484], [-3.038, 10.861, 4.484], [1.519, 4.734, 4.484], [0.001, 1.856, 5.039], [-4.562, 8.025, 5.04], [1.531, 8.008, 5.04], [-1.525, 8.05, 5.031], [-4.57, 4.313, 6.312], [-1.539, 4.222, 6.23], [-3.034, 10.474, 6.33], [1.546, 4.282, 6.294], [-0.004, 1.342, 6.767], [-4.553, 7.518, 6.778], [-1.506, 7.536, 6.772], [1.519, 7.524, 6.791], [-0.0, 6.513, 6.954], [-3.028, 6.558, 7.087], [-6.063, 6.567, 7.177], [3.03, 6.58, 7.263], [-0.028, 4.639, 7.323], [-3.029, 4.659, 7.401], [3.056, 4.671, 7.48], [-1.508, 10.809, 7.514], [-0.011, 2.718, 8.049], [-3.001, 2.748, 8.104], [-1.512, 8.865, 8.141], [-4.55, 8.834, 8.162], [-1.506, 4.779, 8.705], [1.668, 4.727, 8.905], [-4.588, 4.743, 8.975], [-2.978, 10.905, 8.994], [-3.024, 8.872, 9.345], [1.417, 2.842, 9.36], [-1.487, 2.916, 9.39], [0.101, 7.087, 9.457], [0.068, 8.975, 9.454], [-2.95, 7.013, 9.76], [-6.053, 7.198, 9.908], [-1.391, 6.049, 10.138], [3.016, 7.198, 10.237], [1.41, 6.013, 10.276], [-4.513, 6.148, 10.351], [-2.944, 12.2, 10.459], [0.0, 3.405, 10.551], [-2.936, 3.2, 10.757], [-3.764, 9.184, 11.058], [-1.118, 8.681, 11.078], [-2.768, 4.353, 12.104], [-0.159, 4.62, 12.17], [-0.324, 7.581, 12.219], [2.333, 7.781, 12.305], [-2.55, 9.278, 12.488], [-4.554, 5.752, 12.755], [-2.963, 11.934, 12.904], [2.357, 5.236, 13.082], [-5.423, 9.062, 13.156], [0.021, 2.091, 13.446], [-1.919, 6.427, 13.537], [0.306, 9.294, 13.777], [-1.621, 3.604, 14.465], [0.81, 6.512, 14.423], [-3.751, 7.722, 14.378], [-1.386, 10.797, 14.586], [-3.646, 10.135, 15.033], [-5.965, 7.05, 15.072], [3.36, 6.902, 15.469], [1.048, 3.862, 15.52], [-0.984, 5.563, 15.733], [1.316, 8.508, 15.809], [-3.655, 5.338, 15.757], [-1.489, 8.28, 15.817], [-4.139, 8.14, 17.05], [-1.926, 11.153, 17.137], [0.706, 1.737, 17.119], [2.972, 4.787, 17.127], [-1.326, 3.415, 17.395], [0.91, 6.411, 17.417], [-1.942, 6.324, 17.864], [0.343, 9.389, 17.799], [-4.192, 5.658, 18.34], [-1.887, 8.702, 18.404], [1.302, 3.675, 18.496], [3.578, 6.762, 18.442], [-5.894, 7.043, 19.287], [-3.605, 10.084, 19.314], [-0.416, 5.07, 19.448], [1.852, 8.149, 19.394], [-2.669, 4.408, 19.918], [-0.376, 7.476, 19.996], [-3.254, 7.276, 20.436], [-0.939, 10.439, 20.366], [-5.264, 8.952, 20.646], [-3.007, 12.056, 20.635], [-0.466, 2.587, 20.689], [1.893, 5.69, 20.568], [-1.013, 5.44, 22.026], [1.458, 8.656, 22.019], [-3.606, 5.186, 22.125], [-1.408, 8.32, 21.982]]}, "structure_relaxed_in_r2scan": {"lattice_angstrom": [[4.557, 6.128, 0.0], [-7.596, 6.128, 0.0], [-4.879, 1.105, 37.424]], "species": ["Nb", "Nb", "Pt", "Pt", "Si", "Si", "Pt", "Pt", "Pt", "Pt", "Pt", "Si", "Pt", "Pt", "Si", "Nb", "Si", "Nb", "O", "O", "O", "O", "Ga", "Ga", "Ga", "Ga", "O", "O", "O", "O", "Ga", "Ga", "Ga", "Ga", "O", "O", "O", "O", "O", "O", "O", "O", "Ga", "Ga", "Ga", "Ga", "O", "O", "O", "O", "Ga", "Ga", "Ga", "Ga", "O", "O", "O", "O", "O", "O", "O", "O", "Ga", "Ga", "Ga", "Ga", "O", "O", "O", "O", "Ga", "Ga", "Ga", "Ga", "O", "O", "O", "O", "O", "O", "O", "O", "Ga", "Ga", "Ga", "Ga", "O", "O", "O", "O", "Ga", "Ga", "Ga", "Ga", "O", "O", "O", "O", "O", "O", "O", "O", "Ga", "Ga", "Ga", "Ga", "O", "O", "O", "O", "Ga", "Ga", "Ga", "Ga", "O", "O", "O", "O", "O", "O", "O", "O", "Ga", "Ga", "Ga", "Ga", "O", "O", "O", "O", "Ga", "Ga", "Ga", "Ga", "O", "O", "O", "O", "O", "O", "O", "O", "Ga", "Ga", "Ga", "Ga", "O", "O", "O", "O", "Ga", "Ga", "Ga", "Ga", "O", "O", "O", "O", "O", "O", "O", "O", "Ga", "Ga", "Ga", "O", "Ga", "O", "O", "Ga", "O", "Ga", "Ga", "Ga", "O", "O", "O", "O", "Si", "Nb", "Si", "Nb", "Nb", "Pt", "Pt", "Si", "Pt", "Si", "Pt", "Pt", "Pt", "Pt", "Si", "Si", "Pt", "Pt", "Nb", "Nb", "Si", "Si", "Nb", "Nb", "Nb", "Nb", "Si", "Si", "Nb", "Nb", "Pt", "Pt", "Si", "Si", "Pt", "Pt", "Pt", "Pt", "Si", "Si", "Pt", "Pt", "Nb", "Nb", "Si", "Si", "Nb", "Nb", "Nb", "Nb", "Si", "Si"], "cartesian_positions_angstrom": [[-0.752, 5.787, -15.139], [-3.071, 2.763, -15.107], [-1.402, 8.729, -14.822], [-3.692, 5.638, -14.747], [-5.892, 4.956, -14.266], [-3.655, 8.07, -14.024], [-0.461, 3.015, -14.038], [1.834, 6.106, -14.005], [0.065, 0.361, -13.442], [2.105, 3.133, -12.863], [-1.966, 6.713, -12.944], [-2.05, 4.372, -12.811], [-4.364, 3.618, -12.675], [-2.692, 9.861, -12.564], [0.223, 7.041, -12.305], [-4.779, 6.326, -12.163], [3.088, 5.152, -12.139], [-2.014, 1.814, -12.076], [-3.28, 6.412, -10.677], [2.96, 6.173, -10.752], [0.023, 6.365, -10.7], [-5.97, 6.399, -10.602], [1.545, 3.278, -10.424], [0.009, 9.538, -10.255], [-1.468, 3.655, -10.292], [-3.002, 9.465, -10.191], [-0.095, 2.343, -10.063], [-2.891, 2.318, -10.013], [-1.472, 8.503, -9.681], [-4.556, 8.578, -9.641], [0.035, 0.493, -9.481], [-1.6, 6.644, -9.578], [1.462, 6.562, -9.398], [-4.563, 6.702, -9.258], [1.469, 4.657, -8.89], [-1.543, 4.802, -8.864], [-3.02, 10.867, -8.847], [-4.55, 4.683, -8.788], [3.041, 6.744, -8.148], [-3.03, 6.763, -8.033], [0.02, 6.752, -8.076], [-6.11, 6.778, -8.036], [3.039, 4.824, -7.472], [-1.528, 10.969, -7.413], [0.012, 4.859, -7.44], [-3.054, 4.85, -7.411], [-3.038, 2.933, -7.154], [-0.024, 2.944, -7.161], [-1.522, 9.091, -7.017], [-4.552, 9.088, -7.013], [-1.527, 1.948, -6.819], [-0.004, 8.095, -6.796], [1.503, 2.012, -6.766], [-3.032, 8.105, -6.752], [-3.053, 11.339, -6.264], [-4.561, 5.216, -6.25], [1.53, 5.187, -6.276], [-1.516, 5.175, -6.272], [0.004, 7.618, -5.023], [-1.52, 1.504, -5.039], [-3.038, 7.597, -5.0], [-6.086, 7.627, -5.014], [-3.038, 10.878, -4.484], [-4.557, 4.751, -4.484], [1.519, 4.751, -4.484], [-1.519, 4.751, -4.484], [0.0, 3.757, -4.196], [-4.557, 9.885, -4.196], [-3.038, 3.757, -4.196], [-1.519, 9.885, -4.196], [0.0, 1.848, -3.866], [-4.557, 7.976, -3.866], [1.519, 7.976, -3.866], [-1.519, 7.976, -3.866], [-3.038, 12.213, -3.178], [-4.557, 6.085, -3.178], [1.519, 6.085, -3.178], [-1.519, 6.085, -3.178], [0.0, 8.141, -2.462], [-1.519, 2.013, -2.462], [-3.038, 8.141, -2.462], [-6.076, 8.141, -2.462], [0.0, 6.251, -1.775], [3.038, 6.251, -1.775], [-3.038, 6.251, -1.775], [-6.076, 6.251, -1.775], [0.0, 4.341, -1.445], [3.038, 4.341, -1.445], [-3.038, 4.341, -1.445], [-1.519, 10.469, -1.445], [0.0, 9.476, -1.156], [-1.519, 3.348, -1.156], [-3.038, 9.476, -1.156], [1.519, 3.348, -1.156], [0.0, 0.476, -0.616], [-4.557, 6.604, -0.616], [1.519, 6.604, -0.616], [-1.519, 6.604, -0.616], [0.0, 9.008, 0.616], [-1.519, 2.88, 0.616], [-3.038, 9.008, 0.616], [1.519, 2.88, 0.616], [0.0, 0.008, 1.156], [-4.557, 6.136, 1.156], [1.519, 6.136, 1.156], [-1.519, 6.136, 1.156], [0.0, 5.143, 1.445], [3.038, 5.143, 1.445], [-3.038, 5.143, 1.445], [-6.076, 5.143, 1.445], [0.0, 3.233, 1.775], [-4.557, 9.361, 1.775], [-3.038, 3.233, 1.775], [-1.519, 9.361, 1.775], [0.0, 1.343, 2.462], [-4.557, 7.471, 2.462], [1.519, 7.471, 2.462], [-1.519, 7.471, 2.462], [0.0, 9.527, 3.178], [-1.519, 3.399, 3.178], [-3.038, 9.527, 3.178], [1.519, 3.399, 3.178], [0.0, 7.636, 3.866], [-1.519, 1.509, 3.866], [-3.038, 7.636, 3.866], [-6.076, 7.636, 3.866], [0.0, 5.727, 4.196], [3.038, 5.727, 4.196], [-3.038, 5.727, 4.196], [-6.076, 5.727, 4.196], [-4.557, 4.734, 4.484], [-1.519, 4.734, 4.484], [-3.038, 10.861, 4.484], [1.519, 4.734, 4.484], [0.002, 1.844, 5.017], [-4.56, 8.008, 5.023], [1.529, 7.988, 5.021], [-1.523, 8.024, 5.016], [-4.572, 4.291, 6.285], [-1.532, 4.207, 6.208], [-3.03, 10.45, 6.3], [1.554, 4.271, 6.272], [0.003, 1.336, 6.764], [-4.549, 7.515, 6.783], [-1.506, 7.513, 6.778], [1.517, 7.51, 6.793], [0.002, 6.492, 6.911], [-3.031, 6.53, 7.025], [-6.057, 6.542, 7.108], [3.035, 6.554, 7.19], [-0.017, 4.618, 7.33], [-3.032, 4.633, 7.405], [3.075, 4.652, 7.492], [-1.508, 10.791, 7.52], [0.008, 2.703, 8.024], [-2.997, 2.734, 8.077], [-1.519, 8.844, 8.12], [-4.54, 8.825, 8.144], [-1.497, 4.771, 8.667], [1.653, 4.726, 8.868], [-4.58, 4.727, 8.928], [-2.978, 10.914, 8.938], [-3.013, 8.842, 9.354], [1.418, 2.844, 9.377], [-1.474, 2.913, 9.391], [0.112, 7.064, 9.422], [0.066, 8.949, 9.459], [-2.956, 6.976, 9.708], [-6.04, 7.181, 9.876], [-1.382, 6.025, 10.13], [3.026, 7.196, 10.187], [1.425, 6.016, 10.266], [-4.513, 6.139, 10.346], [-2.944, 12.207, 10.462], [0.007, 3.396, 10.519], [-2.966, 3.208, 10.702], [-3.764, 9.23, 11.008], [-1.142, 8.636, 11.034], [-2.765, 4.335, 12.096], [-0.206, 4.647, 12.17], [-0.397, 7.615, 12.259], [2.296, 7.814, 12.285], [-2.614, 9.264, 12.512], [-4.54, 5.769, 12.746], [-2.998, 12.0, 12.914], [2.345, 5.286, 13.202], [-5.469, 9.128, 13.186], [-0.028, 2.159, 13.432], [-1.967, 6.416, 13.568], [0.262, 9.325, 13.752], [-1.66, 3.628, 14.525], [0.726, 6.576, 14.404], [-3.795, 7.768, 14.371], [-1.435, 10.845, 14.533], [-3.694, 10.2, 15.057], [-6.014, 7.092, 15.093], [3.29, 6.96, 15.5], [0.986, 3.901, 15.554], [-1.057, 5.609, 15.75], [1.244, 8.584, 15.827], [-3.746, 5.34, 15.806], [-1.537, 8.338, 15.815], [-4.183, 8.164, 17.058], [-1.931, 11.197, 17.137], [0.681, 1.754, 17.144], [2.947, 4.811, 17.142], [-1.337, 3.442, 17.414], [0.89, 6.437, 17.393], [-1.998, 6.363, 17.869], [0.301, 9.415, 17.838], [-4.228, 5.682, 18.392], [-1.928, 8.74, 18.42], [1.283, 3.705, 18.508], [3.547, 6.778, 18.455], [-5.936, 7.082, 19.31], [-3.64, 10.137, 19.327], [-0.446, 5.122, 19.417], [1.831, 8.19, 19.393], [-2.686, 4.46, 19.926], [-0.386, 7.513, 19.978], [-3.293, 7.344, 20.45], [-0.977, 10.472, 20.436], [-5.297, 9.016, 20.657], [-3.03, 12.09, 20.648], [-0.5, 2.633, 20.694], [1.836, 5.723, 20.6], [-0.986, 5.451, 22.008], [1.44, 8.686, 22.032], [-3.601, 5.198, 22.126], [-1.38, 8.322, 21.992]]}}, {"contact_face": "(101)", "contact_strains_percent": [1.7, -2.3], "area_angstrom2": 74.5, "formula": "Ga64Nb22O96Pt24Si25", "electron_barrier_eV": 0.48, "hole_barrier_eV": 3.71, "interface_energy_J_per_m2": 1.77, "k_mesh": [4, 4, 1], "largest_force_eV_per_angstrom": 0.112, "relaxation_settled": true, "thickest_mixed_layer_angstrom": 0.0, "contact_atoms": 71, "contact_atoms_over_3.6_angstrom_from_the_semiconductors": 48, "structure_from_the_learned_potential": {"lattice_angstrom": [[4.557, 6.128, 0.0], [-7.596, 6.128, 0.0], [-4.444, 1.772, 37.632]], "species": ["Nb", "Nb", "Pt", "Pt", "Si", "Pt", "Si", "Pt", "Si", "Pt", "Pt", "Pt", "Pt", "Si", "Nb", "Nb", "Si", "Si", "Si", "O", "O", "O", "O", "Ga", "Ga", "Ga", "Ga", "O", "O", "O", "O", "Ga", "Ga", "Ga", "Ga", "O", "O", "O", "O", "O", "O", "O", "O", "Ga", "Ga", "Ga", "Ga", "O", "O", "O", "O", "Ga", "Ga", "Ga", "Ga", "O", "O", "O", "O", "O", "O", "O", "O", "Ga", "Ga", "Ga", "Ga", "O", "O", "O", "O", "Ga", "Ga", "Ga", "Ga", "O", "O", "O", "O", "O", "O", "O", "O", "Ga", "Ga", "Ga", "Ga", "O", "O", "O", "O", "Ga", "Ga", "Ga", "Ga", "O", "O", "O", "O", "O", "O", "O", "O", "Ga", "Ga", "Ga", "Ga", "O", "O", "O", "O", "Ga", "Ga", "Ga", "Ga", "O", "O", "O", "O", "O", "O", "O", "O", "Ga", "Ga", "Ga", "Ga", "O", "O", "O", "O", "Ga", "Ga", "Ga", "Ga", "O", "O", "O", "O", "O", "O", "O", "O", "Ga", "Ga", "Ga", "Ga", "O", "O", "O", "O", "Ga", "Ga", "Ga", "Ga", "O", "O", "O", "O", "O", "O", "O", "O", "Ga", "Ga", "Ga", "Ga", "O", "O", "Ga", "O", "Ga", "O", "Ga", "Ga", "O", "O", "O", "O", "Nb", "Si", "Si", "Nb", "Nb", "Nb", "Si", "Pt", "Pt", "Si", "Pt", "Pt", "Pt", "Si", "Si", "Pt", "Pt", "Pt", "Nb", "Nb", "Si", "Si", "Nb", "Nb", "Nb", "Nb", "Si", "Si", "Nb", "Nb", "Pt", "Pt", "Si", "Si", "Pt", "Pt", "Pt", "Pt", "Si", "Si", "Pt", "Pt", "Nb", "Nb", "Si", "Si", "Nb", "Nb", "Nb", "Nb", "Si", "Si"], "cartesian_positions_angstrom": [[-0.537, 8.381, -15.451], [-2.804, 5.176, -15.365], [0.077, 5.367, -15.042], [-2.183, 2.321, -14.985], [-0.001, 3.02, -14.449], [-3.23, 8.022, -14.364], [2.384, 5.934, -14.219], [-5.434, 4.924, -14.212], [-1.49, 6.615, -13.515], [-5.861, 7.792, -13.538], [0.713, 7.354, -13.197], [-3.443, 10.559, -13.013], [-1.531, 4.066, -12.774], [-3.966, 3.568, -12.79], [-3.641, 6.137, -12.404], [-1.054, 1.256, -12.406], [2.015, 3.761, -12.457], [-6.454, 5.984, -12.192], [0.256, 5.385, -11.98], [3.006, 6.52, -10.743], [-3.061, 6.285, -10.619], [-6.049, 6.124, -10.596], [0.036, 6.112, -10.512], [-3.088, 9.582, -10.51], [-0.0, 9.548, -10.322], [-1.544, 3.454, -10.297], [1.568, 3.352, -10.117], [-1.555, 8.537, -10.066], [0.005, 2.342, -10.014], [-4.501, 8.451, -9.892], [-3.053, 2.428, -9.824], [-1.524, 6.681, -9.426], [-0.023, 0.468, -9.413], [1.533, 6.687, -9.403], [-4.557, 6.619, -9.348], [-3.097, 10.815, -8.958], [-1.532, 4.706, -8.867], [-4.563, 4.69, -8.856], [1.55, 4.707, -8.817], [-6.102, 6.757, -8.1], [3.042, 6.765, -8.102], [-0.01, 6.785, -8.099], [-3.02, 6.756, -8.084], [-1.52, 10.932, -7.458], [3.037, 4.807, -7.442], [-3.033, 4.815, -7.435], [-0.001, 4.849, -7.428], [0.003, 2.927, -7.178], [-1.524, 9.042, -7.179], [-4.571, 9.036, -7.134], [-3.035, 2.93, -7.098], [-3.041, 8.097, -6.776], [-1.514, 1.972, -6.776], [-0.002, 8.104, -6.768], [-6.09, 8.085, -6.764], [-3.036, 11.288, -6.306], [-4.565, 5.184, -6.289], [1.521, 5.197, -6.278], [-1.515, 5.189, -6.282], [-0.004, 7.602, -5.028], [-1.512, 1.47, -5.034], [-3.038, 7.607, -5.032], [-6.082, 7.592, -5.026], [-3.038, 10.878, -4.484], [-4.557, 4.751, -4.484], [1.519, 4.751, -4.484], [-1.519, 4.751, -4.484], [0.0, 3.757, -4.196], [-4.557, 9.885, -4.196], [-3.038, 3.757, -4.196], [-1.519, 9.885, -4.196], [0.0, 1.848, -3.866], [-4.557, 7.976, -3.866], [1.519, 7.976, -3.866], [-1.519, 7.976, -3.866], [-3.038, 12.213, -3.178], [-4.557, 6.085, -3.178], [1.519, 6.085, -3.178], [-1.519, 6.085, -3.178], [0.0, 8.141, -2.462], [-1.519, 2.013, -2.462], [-3.038, 8.141, -2.462], [-6.076, 8.141, -2.462], [0.0, 6.251, -1.775], [3.038, 6.251, -1.775], [-3.038, 6.251, -1.775], [-6.076, 6.251, -1.775], [0.0, 4.341, -1.445], [3.038, 4.341, -1.445], [-3.038, 4.341, -1.445], [-1.519, 10.469, -1.445], [0.0, 9.476, -1.156], [-1.519, 3.348, -1.156], [-3.038, 9.476, -1.156], [1.519, 3.348, -1.156], [0.0, 0.476, -0.616], [-4.557, 6.604, -0.616], [1.519, 6.604, -0.616], [-1.519, 6.604, -0.616], [0.0, 9.008, 0.616], [-1.519, 2.88, 0.616], [-3.038, 9.008, 0.616], [1.519, 2.88, 0.616], [0.0, 0.008, 1.156], [-4.557, 6.136, 1.156], [1.519, 6.136, 1.156], [-1.519, 6.136, 1.156], [0.0, 5.143, 1.445], [3.038, 5.143, 1.445], [-3.038, 5.143, 1.445], [-6.076, 5.143, 1.445], [0.0, 3.233, 1.775], [-4.557, 9.361, 1.775], [-3.038, 3.233, 1.775], [-1.519, 9.361, 1.775], [0.0, 1.343, 2.462], [-4.557, 7.471, 2.462], [1.519, 7.471, 2.462], [-1.519, 7.471, 2.462], [0.0, 9.527, 3.178], [-1.519, 3.399, 3.178], [-3.038, 9.527, 3.178], [1.519, 3.399, 3.178], [0.0, 7.636, 3.866], [-1.519, 1.509, 3.866], [-3.038, 7.636, 3.866], [-6.076, 7.636, 3.866], [0.0, 5.727, 4.196], [3.038, 5.727, 4.196], [-3.038, 5.727, 4.196], [-6.076, 5.727, 4.196], [-4.557, 4.734, 4.484], [-1.519, 4.734, 4.484], [-3.038, 10.861, 4.484], [1.519, 4.734, 4.484], [-0.004, 1.861, 5.056], [-4.551, 7.989, 5.052], [1.528, 8.022, 5.036], [-1.529, 8.035, 5.022], [-4.555, 4.308, 6.287], [-1.499, 4.284, 6.28], [-3.067, 10.452, 6.304], [1.525, 4.246, 6.263], [-1.521, 7.563, 6.768], [1.527, 7.534, 6.782], [-4.548, 7.505, 6.801], [-0.008, 1.374, 6.804], [-0.006, 6.568, 7.039], [-6.077, 6.551, 7.159], [-3.013, 6.571, 7.213], [3.025, 6.572, 7.235], [-3.017, 4.664, 7.393], [0.029, 4.678, 7.408], [-1.54, 10.78, 7.434], [3.004, 4.642, 7.456], [-1.549, 8.888, 8.082], [-2.981, 2.766, 8.096], [-4.56, 8.811, 8.156], [-0.014, 2.695, 8.172], [1.493, 4.8, 8.773], [-4.543, 4.805, 8.849], [-1.467, 4.806, 8.843], [-3.093, 10.898, 8.938], [0.015, 9.031, 9.33], [1.496, 2.743, 9.438], [-1.498, 2.894, 9.462], [-3.15, 9.067, 9.578], [0.111, 7.169, 9.638], [-6.134, 6.987, 9.926], [-1.421, 6.186, 10.081], [-3.096, 7.181, 10.172], [1.524, 6.044, 10.233], [3.077, 7.214, 10.261], [-4.631, 5.987, 10.321], [-3.063, 12.046, 10.452], [-1.463, 9.246, 10.601], [-3.003, 3.372, 10.653], [-4.805, 9.475, 10.694], [0.14, 3.124, 10.886], [1.615, 4.132, 12.215], [-0.164, 6.196, 12.264], [-2.639, 3.296, 12.274], [-2.808, 6.441, 12.375], [-0.982, 8.998, 12.444], [-0.458, 1.902, 12.466], [-5.305, 5.501, 12.81], [-3.1, 11.253, 12.83], [-5.271, 7.761, 13.258], [-3.175, 8.779, 13.454], [1.24, 7.576, 13.568], [-1.038, 4.503, 13.619], [-3.77, 4.3, 14.246], [2.959, 6.161, 14.388], [0.678, 3.068, 14.574], [-1.4, 7.237, 14.612], [-4.68, 9.951, 14.995], [-7.016, 6.814, 15.122], [-1.808, 10.078, 15.424], [-4.08, 6.926, 15.554], [-2.054, 5.251, 15.774], [0.265, 8.452, 15.744], [0.707, 5.598, 15.766], [-1.639, 2.48, 15.776], [1.164, 2.717, 17.122], [3.387, 5.788, 17.068], [-3.725, 9.106, 17.075], [-6.011, 6.026, 17.138], [-1.695, 7.453, 17.436], [-3.954, 4.382, 17.357], [-1.094, 4.501, 17.835], [1.163, 7.576, 17.831], [1.15, 5.177, 18.352], [-1.153, 2.119, 18.365], [-4.316, 7.138, 18.486], [-2.035, 10.186, 18.445], [-4.721, 9.916, 19.261], [-7.038, 6.857, 19.281], [-2.603, 5.736, 19.437], [-0.324, 8.806, 19.435], [-0.367, 6.415, 19.932], [-2.647, 3.35, 20.003], [0.227, 3.51, 20.348], [2.471, 6.507, 20.396], [-5.358, 7.982, 20.602], [-3.04, 11.004, 20.6], [-2.579, 8.21, 20.708], [-4.894, 5.153, 20.591], [-2.048, 5.436, 22.061], [0.094, 8.303, 22.063], [0.556, 5.648, 22.09], [-1.695, 2.481, 22.007]]}, "structure_relaxed_in_r2scan": {"lattice_angstrom": [[4.557, 6.128, 0.0], [-7.596, 6.128, 0.0], [-4.452, 1.864, 37.626]], "species": ["Nb", "Nb", "Pt", "Pt", "Si", "Pt", "Si", "Pt", "Si", "Pt", "Pt", "Pt", "Pt", "Si", "Nb", "Nb", "Si", "Si", "Si", "O", "O", "O", "O", "Ga", "Ga", "Ga", "Ga", "O", "O", "O", "O", "Ga", "Ga", "Ga", "Ga", "O", "O", "O", "O", "O", "O", "O", "O", "Ga", "Ga", "Ga", "Ga", "O", "O", "O", "O", "Ga", "Ga", "Ga", "Ga", "O", "O", "O", "O", "O", "O", "O", "O", "Ga", "Ga", "Ga", "Ga", "O", "O", "O", "O", "Ga", "Ga", "Ga", "Ga", "O", "O", "O", "O", "O", "O", "O", "O", "Ga", "Ga", "Ga", "Ga", "O", "O", "O", "O", "Ga", "Ga", "Ga", "Ga", "O", "O", "O", "O", "O", "O", "O", "O", "Ga", "Ga", "Ga", "Ga", "O", "O", "O", "O", "Ga", "Ga", "Ga", "Ga", "O", "O", "O", "O", "O", "O", "O", "O", "Ga", "Ga", "Ga", "Ga", "O", "O", "O", "O", "Ga", "Ga", "Ga", "Ga", "O", "O", "O", "O", "O", "O", "O", "O", "Ga", "Ga", "Ga", "Ga", "O", "O", "O", "O", "Ga", "Ga", "Ga", "Ga", "O", "O", "O", "O", "O", "O", "O", "O", "Ga", "Ga", "Ga", "Ga", "O", "O", "Ga", "O", "Ga", "O", "Ga", "Ga", "O", "O", "O", "O", "Nb", "Si", "Si", "Nb", "Nb", "Nb", "Si", "Pt", "Pt", "Si", "Pt", "Pt", "Pt", "Si", "Si", "Pt", "Pt", "Pt", "Nb", "Nb", "Si", "Si", "Nb", "Nb", "Nb", "Nb", "Si", "Si", "Nb", "Nb", "Pt", "Pt", "Si", "Si", "Pt", "Pt", "Pt", "Pt", "Si", "Si", "Pt", "Pt", "Nb", "Nb", "Si", "Si", "Nb", "Nb", "Nb", "Nb", "Si", "Si"], "cartesian_positions_angstrom": [[-0.55, 8.432, -15.453], [-2.812, 5.198, -15.385], [0.073, 5.419, -15.065], [-2.148, 2.38, -15.009], [0.013, 3.074, -14.402], [-3.225, 8.063, -14.348], [2.378, 5.994, -14.244], [-5.449, 4.961, -14.218], [-1.453, 6.675, -13.514], [-5.849, 7.873, -13.513], [0.743, 7.455, -13.214], [-3.404, 10.512, -12.941], [-1.545, 4.115, -12.789], [-3.996, 3.658, -12.788], [-3.635, 6.234, -12.413], [-1.047, 1.279, -12.42], [1.997, 3.834, -12.364], [-6.46, 6.007, -12.213], [0.253, 5.482, -12.015], [3.025, 6.559, -10.702], [-3.067, 6.342, -10.61], [-6.062, 6.142, -10.599], [0.056, 6.106, -10.495], [-3.082, 9.566, -10.495], [-0.001, 9.555, -10.347], [-1.54, 3.463, -10.313], [1.581, 3.337, -10.082], [-1.541, 8.538, -10.019], [0.001, 2.371, -9.916], [-4.479, 8.47, -9.774], [-3.056, 2.46, -9.787], [-1.518, 6.68, -9.438], [-0.026, 0.484, -9.409], [1.549, 6.712, -9.414], [-4.555, 6.624, -9.35], [-3.082, 10.833, -8.905], [-1.533, 4.721, -8.85], [-4.562, 4.704, -8.838], [1.553, 4.714, -8.776], [-6.095, 6.767, -8.082], [3.038, 6.777, -8.071], [-0.006, 6.794, -8.086], [-3.016, 6.755, -8.06], [-1.525, 10.946, -7.469], [3.039, 4.831, -7.436], [-3.032, 4.83, -7.444], [0.004, 4.867, -7.436], [0.007, 2.951, -7.11], [-1.526, 9.062, -7.126], [-4.567, 9.066, -7.055], [-3.036, 2.952, -7.05], [-3.042, 8.101, -6.779], [-1.514, 1.988, -6.774], [-0.001, 8.112, -6.775], [-6.085, 8.095, -6.764], [-3.033, 11.308, -6.28], [-4.566, 5.191, -6.273], [1.519, 5.22, -6.252], [-1.512, 5.198, -6.266], [-0.004, 7.622, -5.015], [-1.513, 1.49, -5.016], [-3.037, 7.618, -5.015], [-6.081, 7.606, -5.01], [-3.038, 10.878, -4.484], [-4.557, 4.751, -4.484], [1.519, 4.751, -4.484], [-1.519, 4.751, -4.484], [0.0, 3.757, -4.196], [-4.557, 9.885, -4.196], [-3.038, 3.757, -4.196], [-1.519, 9.885, -4.196], [0.0, 1.848, -3.866], [-4.557, 7.976, -3.866], [1.519, 7.976, -3.866], [-1.519, 7.976, -3.866], [-3.038, 12.213, -3.178], [-4.557, 6.085, -3.178], [1.519, 6.085, -3.178], [-1.519, 6.085, -3.178], [0.0, 8.141, -2.462], [-1.519, 2.013, -2.462], [-3.038, 8.141, -2.462], [-6.076, 8.141, -2.462], [0.0, 6.251, -1.775], [3.038, 6.251, -1.775], [-3.038, 6.251, -1.775], [-6.076, 6.251, -1.775], [0.0, 4.341, -1.445], [3.038, 4.341, -1.445], [-3.038, 4.341, -1.445], [-1.519, 10.469, -1.445], [0.0, 9.476, -1.156], [-1.519, 3.348, -1.156], [-3.038, 9.476, -1.156], [1.519, 3.348, -1.156], [0.0, 0.476, -0.616], [-4.557, 6.604, -0.616], [1.519, 6.604, -0.616], [-1.519, 6.604, -0.616], [0.0, 9.008, 0.616], [-1.519, 2.88, 0.616], [-3.038, 9.008, 0.616], [1.519, 2.88, 0.616], [0.0, 0.008, 1.156], [-4.557, 6.136, 1.156], [1.519, 6.136, 1.156], [-1.519, 6.136, 1.156], [0.0, 5.143, 1.445], [3.038, 5.143, 1.445], [-3.038, 5.143, 1.445], [-6.076, 5.143, 1.445], [0.0, 3.233, 1.775], [-4.557, 9.361, 1.775], [-3.038, 3.233, 1.775], [-1.519, 9.361, 1.775], [0.0, 1.343, 2.462], [-4.557, 7.471, 2.462], [1.519, 7.471, 2.462], [-1.519, 7.471, 2.462], [0.0, 9.527, 3.178], [-1.519, 3.399, 3.178], [-3.038, 9.527, 3.178], [1.519, 3.399, 3.178], [0.0, 7.636, 3.866], [-1.519, 1.509, 3.866], [-3.038, 7.636, 3.866], [-6.076, 7.636, 3.866], [0.0, 5.727, 4.196], [3.038, 5.727, 4.196], [-3.038, 5.727, 4.196], [-6.076, 5.727, 4.196], [-4.557, 4.734, 4.484], [-1.519, 4.734, 4.484], [-3.038, 10.861, 4.484], [1.519, 4.734, 4.484], [-0.004, 1.839, 5.04], [-4.554, 7.966, 5.042], [1.527, 7.998, 5.01], [-1.528, 8.011, 5.002], [-4.555, 4.3, 6.256], [-1.5, 4.265, 6.253], [-3.068, 10.446, 6.289], [1.524, 4.231, 6.239], [-1.519, 7.547, 6.769], [1.522, 7.505, 6.768], [-4.555, 7.503, 6.822], [-0.005, 1.365, 6.811], [-0.007, 6.536, 6.981], [-6.082, 6.527, 7.126], [-3.018, 6.553, 7.154], [3.028, 6.547, 7.181], [-3.029, 4.645, 7.39], [0.029, 4.655, 7.412], [-1.539, 10.754, 7.448], [3.003, 4.61, 7.472], [-1.522, 8.88, 8.035], [-2.999, 2.736, 8.044], [-4.588, 8.802, 8.163], [-0.002, 2.681, 8.162], [1.493, 4.813, 8.735], [-4.559, 4.795, 8.804], [-1.491, 4.788, 8.784], [-3.117, 10.887, 8.934], [-0.012, 8.994, 9.298], [1.481, 2.735, 9.497], [-1.514, 2.899, 9.418], [-3.231, 9.083, 9.688], [0.03, 7.138, 9.621], [-6.148, 6.966, 9.976], [-1.496, 6.113, 10.127], [-3.131, 7.211, 10.133], [1.506, 6.084, 10.2], [3.106, 7.26, 10.225], [-4.615, 5.942, 10.343], [-3.097, 12.043, 10.469], [-1.486, 9.313, 10.573], [-3.047, 3.268, 10.566], [-4.833, 9.419, 10.766], [0.095, 3.218, 10.866], [1.538, 4.449, 12.246], [-0.259, 6.373, 12.344], [-2.669, 3.513, 12.2], [-2.868, 6.41, 12.37], [-0.928, 9.185, 12.398], [-0.562, 2.032, 12.418], [-5.399, 5.626, 13.103], [-3.159, 11.315, 12.855], [-5.257, 7.938, 13.14], [-3.125, 8.836, 13.43], [1.27, 7.702, 13.534], [-1.065, 4.625, 13.708], [-3.746, 4.412, 14.354], [2.95, 6.275, 14.388], [0.715, 3.208, 14.477], [-1.37, 7.388, 14.577], [-4.642, 10.056, 15.004], [-6.97, 6.918, 15.046], [-1.786, 10.169, 15.467], [-4.048, 7.094, 15.523], [-2.033, 5.403, 15.794], [0.322, 8.529, 15.742], [0.733, 5.707, 15.758], [-1.572, 2.567, 15.753], [1.162, 2.832, 17.071], [3.415, 5.927, 17.057], [-3.736, 9.255, 17.091], [-6.003, 6.176, 17.1], [-1.696, 7.596, 17.402], [-3.979, 4.509, 17.348], [-1.065, 4.618, 17.814], [1.204, 7.693, 17.827], [1.154, 5.314, 18.348], [-1.126, 2.256, 18.374], [-4.326, 7.269, 18.461], [-2.043, 10.339, 18.448], [-4.723, 10.061, 19.249], [-7.017, 6.975, 19.278], [-2.599, 5.86, 19.377], [-0.317, 8.933, 19.394], [-0.374, 6.537, 19.915], [-2.646, 3.479, 19.972], [0.24, 3.648, 20.378], [2.493, 6.657, 20.41], [-5.35, 8.11, 20.578], [-3.038, 11.128, 20.585], [-2.58, 8.356, 20.686], [-4.855, 5.28, 20.599], [-2.092, 5.549, 22.014], [0.099, 8.473, 22.017], [0.533, 5.809, 22.094], [-1.718, 2.639, 22.012]]}}, {"contact_face": "(001)", "contact_strains_percent": [7.0, -6.0], "area_angstrom2": 74.5, "formula": "Ga64Nb30O96Pt30Si30", "electron_barrier_eV": 0.55, "hole_barrier_eV": 3.63, "interface_energy_J_per_m2": 1.97, "k_mesh": [4, 2, 1], "largest_force_eV_per_angstrom": 0.085, "relaxation_settled": true, "thickest_mixed_layer_angstrom": 0.0, "contact_atoms": 90, "contact_atoms_over_3.6_angstrom_from_the_semiconductors": 70, "structure_from_the_learned_potential": {"lattice_angstrom": [[-6.077, 0.0, 0.0], [0.0, -12.256, 0.0], [0.281, 4.621, 41.673]], "species": ["Nb", "Nb", "Nb", "Si", "Si", "Si", "Pt", "Pt", "Pt", "Pt", "Pt", "Pt", "Si", "Si", "Nb", "Si", "Nb", "Nb", "O", "O", "O", "O", "Ga", "Ga", "Ga", "O", "Ga", "O", "O", "O", "Ga", "Ga", "Ga", "Ga", "O", "O", "O", "O", "O", "O", "O", "O", "Ga", "Ga", "Ga", "Ga", "O", "O", "O", "O", "Ga", "Ga", "Ga", "Ga", "O", "O", "O", "O", "O", "O", "O", "O", "Ga", "Ga", "Ga", "Ga", "O", "O", "O", "O", "Ga", "Ga", "Ga", "Ga", "O", "O", "O", "O", "O", "O", "O", "O", "Ga", "Ga", "Ga", "Ga", "O", "O", "O", "O", "Ga", "Ga", "Ga", "Ga", "O", "O", "O", "O", "O", "O", "O", "O", "Ga", "Ga", "Ga", "Ga", "O", "O", "O", "O", "Ga", "Ga", "Ga", "Ga", "O", "O", "O", "O", "O", "O", "O", "O", "Ga", "Ga", "Ga", "Ga", "O", "O", "O", "O", "Ga", "Ga", "Ga", "Ga", "O", "O", "O", "O", "O", "O", "O", "O", "Ga", "Ga", "Ga", "Ga", "O", "O", "O", "O", "Ga", "Ga", "Ga", "Ga", "O", "O", "O", "O", "O", "O", "O", "O", "Ga", "Ga", "Ga", "Ga", "O", "O", "O", "Ga", "O", "Ga", "Ga", "Ga", "O", "O", "O", "O", "Nb", "Nb", "Si", "Nb", "Si", "Si", "Pt", "Pt", "Pt", "Pt", "Pt", "Pt", "Si", "Si", "Si", "Nb", "Nb", "Nb", "Nb", "Nb", "Nb", "Si", "Si", "Si", "Pt", "Pt", "Pt", "Pt", "Pt", "Pt", "Si", "Si", "Si", "Nb", "Nb", "Nb", "Nb", "Nb", "Nb", "Si", "Si", "Si", "Pt", "Pt", "Pt", "Pt", "Pt", "Pt", "Si", "Si", "Si", "Nb", "Nb", "Nb", "Nb", "Nb", "Nb", "Si", "Si", "Si", "Pt", "Pt", "Pt", "Pt", "Pt", "Pt", "Si", "Si", "Si", "Nb", "Nb", "Nb"], "cartesian_positions_angstrom": [[-0.511, -7.753, -14.828], [-0.802, -3.675, -14.809], [-0.616, -11.905, -14.79], [-2.532, -1.722, -14.496], [-2.506, -9.754, -14.356], [-2.559, -5.688, -14.221], [-4.929, -1.604, -14.052], [-4.94, -9.902, -13.938], [-4.938, -5.646, -13.799], [-3.064, -11.883, -13.461], [-3.055, -3.491, -12.859], [-2.224, -7.852, -12.787], [-4.796, -7.819, -12.696], [-5.464, -3.478, -12.645], [-1.09, -1.287, -12.413], [-5.013, -11.989, -12.309], [-1.081, -10.53, -12.239], [-1.392, -5.426, -11.837], [-1.441, -12.086, -10.806], [-4.634, -12.1, -10.681], [-0.022, -5.914, -10.6], [-2.836, -5.854, -10.57], [-4.63, -8.751, -10.427], [-2.986, -2.832, -10.382], [-1.707, -8.541, -10.386], [-0.167, -9.814, -10.275], [-6.009, -2.752, -10.223], [-3.091, -9.864, -10.134], [-1.439, -3.83, -9.836], [-4.503, -3.747, -9.696], [-3.042, -11.761, -9.566], [-4.502, -5.627, -9.474], [-0.024, -11.764, -9.446], [-1.508, -5.591, -9.095], [-3.01, -1.423, -8.978], [-4.547, -7.545, -8.928], [-6.07, -1.43, -8.841], [-1.524, -7.552, -8.811], [-1.534, -11.6, -8.192], [-4.561, -11.609, -8.174], [-6.023, -5.523, -7.994], [-3.076, -5.522, -7.982], [-1.531, -1.298, -7.478], [-4.56, -1.272, -7.461], [-6.055, -7.469, -7.422], [-3.046, -7.468, -7.404], [-6.067, -9.38, -7.25], [-3.041, -9.366, -7.204], [-1.525, -3.203, -7.146], [-4.562, -3.142, -7.053], [-1.518, -10.308, -6.813], [-4.553, -10.322, -6.802], [-6.066, -4.128, -6.745], [-3.059, -4.122, -6.741], [-4.556, -7.144, -6.284], [-3.034, -0.92, -6.309], [-1.508, -7.125, -6.283], [-0.017, -0.906, -6.291], [-4.558, -10.775, -5.046], [-3.039, -4.666, -5.018], [-1.518, -10.763, -5.054], [-0.001, -4.664, -5.018], [-4.557, -7.505, -4.484], [-3.038, -1.377, -4.484], [-1.519, -7.505, -4.484], [0.0, -1.377, -4.484], [-4.557, -2.371, -4.196], [-3.038, -8.498, -4.196], [-1.519, -2.371, -4.196], [0.0, -8.498, -4.196], [-4.557, -4.28, -3.866], [-3.038, -10.408, -3.866], [-1.519, -4.28, -3.866], [0.0, -10.408, -3.866], [-4.557, -6.171, -3.178], [-3.038, -0.043, -3.178], [-1.519, -6.171, -3.178], [0.0, -0.043, -3.178], [-4.557, -10.242, -2.462], [-3.038, -4.115, -2.462], [-1.519, -10.242, -2.462], [0.0, -4.115, -2.462], [-4.557, -12.133, -1.775], [-3.038, -6.005, -1.775], [-1.519, -12.133, -1.775], [0.0, -6.005, -1.775], [-4.557, -1.787, -1.445], [-3.038, -7.915, -1.445], [-1.519, -1.787, -1.445], [0.0, -7.915, -1.445], [-4.557, -8.908, -1.156], [-3.038, -2.78, -1.156], [-1.519, -8.908, -1.156], [0.0, -2.78, -1.156], [-4.557, -5.652, -0.616], [-3.038, -11.78, -0.616], [-1.519, -5.652, -0.616], [0.0, -11.78, -0.616], [-4.557, -9.376, 0.616], [-3.038, -3.248, 0.616], [-1.519, -9.376, 0.616], [0.0, -3.248, 0.616], [-4.557, -6.119, 1.156], [-3.038, -12.247, 1.156], [-1.519, -6.119, 1.156], [0.0, -12.247, 1.156], [-4.557, -0.985, 1.445], [-3.038, -7.113, 1.445], [-1.519, -0.985, 1.445], [0.0, -7.113, 1.445], [-4.557, -2.894, 1.775], [-3.038, -9.022, 1.775], [-1.519, -2.894, 1.775], [0.0, -9.022, 1.775], [-4.557, -4.785, 2.462], [-3.038, -10.913, 2.462], [-1.519, -4.785, 2.462], [0.0, -10.913, 2.462], [-4.557, -8.857, 3.178], [-3.038, -2.729, 3.178], [-1.519, -8.857, 3.178], [0.0, -2.729, 3.178], [-4.557, -10.747, 3.866], [-3.038, -4.619, 3.866], [-1.519, -10.747, 3.866], [0.0, -4.619, 3.866], [-4.557, -0.401, 4.196], [-3.038, -6.529, 4.196], [-1.519, -0.401, 4.196], [0.0, -6.529, 4.196], [-4.557, -7.522, 4.484], [-3.038, -1.394, 4.484], [-1.519, -7.522, 4.484], [0.0, -1.394, 4.484], [-4.556, -4.231, 5.018], [-3.038, -10.382, 5.046], [-1.518, -4.233, 5.018], [-0.001, -10.393, 5.054], [-4.56, -7.98, 6.309], [-3.041, -1.756, 6.284], [-1.503, -7.993, 6.29], [-0.011, -1.777, 6.284], [-4.536, -4.776, 6.742], [-1.529, -4.771, 6.744], [-3.042, -10.834, 6.802], [-6.077, -10.847, 6.813], [-3.033, -5.756, 7.054], [-6.07, -5.698, 7.132], [-4.554, -11.791, 7.2], [-1.528, -11.777, 7.248], [-4.551, -1.432, 7.406], [-1.541, -1.43, 7.421], [-3.036, -7.627, 7.461], [-6.066, -7.601, 7.476], [-4.518, -3.378, 7.984], [-1.576, -3.376, 7.992], [-3.035, -9.546, 8.172], [-6.062, -9.555, 8.19], [-6.071, -1.35, 8.815], [-1.526, -7.469, 8.838], [-3.045, -1.359, 8.929], [-4.589, -7.478, 8.977], [-0.014, -3.312, 9.095], [-1.496, -9.388, 9.444], [-3.089, -3.278, 9.47], [-4.555, -9.392, 9.565], [-3.094, -5.158, 9.703], [-0.078, -5.078, 9.81], [-4.499, -11.292, 10.119], [-1.581, -6.146, 10.223], [-1.351, -11.336, 10.271], [-5.887, -0.349, 10.384], [-4.617, -6.07, 10.381], [-2.963, -0.147, 10.422], [-4.757, -3.054, 10.574], [-1.494, -2.985, 10.6], [-2.963, -9.048, 10.678], [-0.08, -9.068, 10.809], [-0.116, -3.446, 11.84], [-0.447, -10.618, 12.247], [-2.586, -9.151, 12.308], [-0.434, -7.598, 12.412], [-2.14, -5.403, 12.647], [-2.802, -1.063, 12.697], [-5.376, -1.036, 12.787], [-4.548, -5.393, 12.862], [-4.537, -9.259, 13.458], [-2.664, -3.238, 13.803], [-2.659, -11.233, 13.938], [-2.671, -7.28, 14.054], [-5.046, -3.195, 14.23], [-5.096, -11.388, 14.36], [-5.065, -7.16, 14.494], [-0.904, -9.228, 14.797], [-0.73, -5.212, 14.813], [-1.014, -1.125, 14.837], [-3.773, -9.291, 16.025], [-3.833, -1.141, 15.64], [-3.783, -5.172, 15.77], [-2.125, -11.334, 16.296], [-2.13, -3.174, 16.21], [-2.083, -7.216, 16.371], [-5.787, -11.329, 16.66], [-5.785, -3.137, 16.574], [-5.756, -7.249, 16.765], [-1.542, -9.296, 17.723], [-1.573, -1.12, 17.623], [-1.542, -5.167, 17.652], [-5.246, -9.309, 18.116], [-5.213, -1.119, 17.96], [-5.207, -5.16, 17.991], [-3.515, -11.339, 18.496], [-3.519, -3.132, 18.445], [-3.502, -7.238, 18.52], [-0.481, -11.364, 19.52], [-0.466, -3.127, 19.486], [-0.48, -7.221, 19.522], [-2.18, -9.304, 20.006], [-2.197, -1.124, 19.973], [-2.181, -5.163, 19.965], [-4.591, -9.299, 20.388], [-4.603, -1.122, 20.333], [-4.592, -5.176, 20.325], [-2.725, -11.349, 21.355], [-2.713, -3.148, 21.348], [-2.726, -7.228, 21.289], [-5.138, -11.36, 21.706], [-5.122, -3.143, 21.7], [-5.14, -7.22, 21.667], [-0.768, -9.301, 22.152], [-0.783, -1.137, 22.19], [-0.769, -5.156, 22.155], [-3.821, -9.281, 23.155], [-3.801, -1.134, 23.232], [-3.809, -5.182, 23.178], [-2.112, -11.365, 23.689], [-2.108, -3.148, 23.721], [-2.076, -7.211, 23.561], [-5.776, -11.355, 24.025], [-5.749, -3.146, 24.053], [-5.781, -7.226, 23.953], [-1.563, -9.274, 24.91], [-1.537, -1.13, 25.112], [-1.536, -5.193, 25.023], [-5.24, -9.306, 25.307], [-5.191, -1.092, 25.464], [-5.198, -5.189, 25.379], [-3.539, -11.344, 25.904], [-3.496, -3.123, 26.031], [-3.548, -7.235, 25.645]]}, "structure_relaxed_in_r2scan": {"lattice_angstrom": [[-6.077, 0.0, 0.0], [0.0, -12.256, 0.0], [0.262, 4.675, 41.701]], "species": ["Nb", "Nb", "Nb", "Si", "Si", "Si", "Pt", "Pt", "Pt", "Pt", "Pt", "Pt", "Si", "Si", "Nb", "Si", "Nb", "Nb", "O", "O", "O", "O", "Ga", "Ga", "Ga", "O", "Ga", "O", "O", "O", "Ga", "Ga", "Ga", "Ga", "O", "O", "O", "O", "O", "O", "O", "O", "Ga", "Ga", "Ga", "Ga", "O", "O", "O", "O", "Ga", "Ga", "Ga", "Ga", "O", "O", "O", "O", "O", "O", "O", "O", "Ga", "Ga", "Ga", "Ga", "O", "O", "O", "O", "Ga", "Ga", "Ga", "Ga", "O", "O", "O", "O", "O", "O", "O", "O", "Ga", "Ga", "Ga", "Ga", "O", "O", "O", "O", "Ga", "Ga", "Ga", "Ga", "O", "O", "O", "O", "O", "O", "O", "O", "Ga", "Ga", "Ga", "Ga", "O", "O", "O", "O", "Ga", "Ga", "Ga", "Ga", "O", "O", "O", "O", "O", "O", "O", "O", "Ga", "Ga", "Ga", "Ga", "O", "O", "O", "O", "Ga", "Ga", "Ga", "Ga", "O", "O", "O", "O", "O", "O", "O", "O", "Ga", "Ga", "Ga", "Ga", "O", "O", "O", "O", "Ga", "Ga", "Ga", "Ga", "O", "O", "O", "O", "O", "O", "O", "O", "Ga", "Ga", "Ga", "Ga", "O", "O", "O", "Ga", "O", "Ga", "Ga", "Ga", "O", "O", "O", "O", "Nb", "Nb", "Si", "Nb", "Si", "Si", "Pt", "Pt", "Pt", "Pt", "Pt", "Pt", "Si", "Si", "Si", "Nb", "Nb", "Nb", "Nb", "Nb", "Nb", "Si", "Si", "Si", "Pt", "Pt", "Pt", "Pt", "Pt", "Pt", "Si", "Si", "Si", "Nb", "Nb", "Nb", "Nb", "Nb", "Nb", "Si", "Si", "Si", "Pt", "Pt", "Pt", "Pt", "Pt", "Pt", "Si", "Si", "Si", "Nb", "Nb", "Nb", "Nb", "Nb", "Nb", "Si", "Si", "Si", "Pt", "Pt", "Pt", "Pt", "Pt", "Pt", "Si", "Si", "Si", "Nb", "Nb", "Nb"], "cartesian_positions_angstrom": [[-0.557, -7.806, -14.81], [-0.837, -3.744, -14.812], [-0.634, -11.951, -14.806], [-2.537, -1.753, -14.474], [-2.488, -9.808, -14.343], [-2.549, -5.772, -14.3], [-4.93, -1.691, -14.061], [-4.923, -9.916, -13.936], [-4.927, -5.716, -13.847], [-3.112, -11.935, -13.43], [-3.044, -3.495, -12.81], [-2.276, -7.872, -12.755], [-4.813, -7.862, -12.718], [-5.447, -3.552, -12.65], [-1.094, -1.271, -12.386], [-5.033, -12.013, -12.27], [-1.118, -10.593, -12.218], [-1.318, -5.403, -11.984], [-1.49, -12.095, -10.749], [-4.637, -12.101, -10.633], [-0.048, -5.906, -10.573], [-2.81, -5.835, -10.586], [-4.641, -8.763, -10.419], [-2.949, -2.845, -10.348], [-1.692, -8.559, -10.367], [-0.166, -9.842, -10.217], [-6.007, -2.75, -10.211], [-3.098, -9.856, -10.096], [-1.424, -3.776, -9.728], [-4.489, -3.738, -9.693], [-3.055, -11.757, -9.541], [-4.47, -5.636, -9.566], [-0.033, -11.751, -9.41], [-1.483, -5.591, -9.17], [-3.02, -1.413, -8.914], [-4.549, -7.539, -8.912], [-6.074, -1.414, -8.803], [-1.518, -7.561, -8.79], [-1.544, -11.586, -8.151], [-4.564, -11.588, -8.136], [-6.037, -5.518, -7.983], [-3.051, -5.517, -7.993], [-1.532, -1.285, -7.464], [-4.557, -1.266, -7.46], [-6.049, -7.428, -7.43], [-3.041, -7.43, -7.42], [-6.064, -9.343, -7.193], [-3.04, -9.331, -7.15], [-1.527, -3.172, -7.054], [-4.563, -3.138, -7.022], [-1.516, -10.28, -6.808], [-4.55, -10.296, -6.794], [-6.071, -4.132, -6.758], [-3.057, -4.132, -6.76], [-4.549, -7.119, -6.267], [-3.04, -0.9, -6.28], [-1.507, -7.109, -6.263], [-0.012, -0.888, -6.265], [-4.557, -10.753, -5.027], [-3.04, -4.648, -5.006], [-1.518, -10.743, -5.036], [0.0, -4.646, -5.004], [-4.557, -7.505, -4.484], [-3.038, -1.377, -4.484], [-1.519, -7.505, -4.484], [0.0, -1.377, -4.484], [-4.557, -2.371, -4.196], [-3.038, -8.498, -4.196], [-1.519, -2.371, -4.196], [0.0, -8.498, -4.196], [-4.557, -4.28, -3.866], [-3.038, -10.408, -3.866], [-1.519, -4.28, -3.866], [0.0, -10.408, -3.866], [-4.557, -6.171, -3.178], [-3.038, -0.043, -3.178], [-1.519, -6.171, -3.178], [0.0, -0.043, -3.178], [-4.557, -10.242, -2.462], [-3.038, -4.115, -2.462], [-1.519, -10.242, -2.462], [0.0, -4.115, -2.462], [-4.557, -12.133, -1.775], [-3.038, -6.005, -1.775], [-1.519, -12.133, -1.775], [0.0, -6.005, -1.775], [-4.557, -1.787, -1.445], [-3.038, -7.915, -1.445], [-1.519, -1.787, -1.445], [0.0, -7.915, -1.445], [-4.557, -8.908, -1.156], [-3.038, -2.78, -1.156], [-1.519, -8.908, -1.156], [0.0, -2.78, -1.156], [-4.557, -5.652, -0.616], [-3.038, -11.78, -0.616], [-1.519, -5.652, -0.616], [0.0, -11.78, -0.616], [-4.557, -9.376, 0.616], [-3.038, -3.248, 0.616], [-1.519, -9.376, 0.616], [0.0, -3.248, 0.616], [-4.557, -6.119, 1.156], [-3.038, -12.247, 1.156], [-1.519, -6.119, 1.156], [0.0, -12.247, 1.156], [-4.557, -0.985, 1.445], [-3.038, -7.113, 1.445], [-1.519, -0.985, 1.445], [0.0, -7.113, 1.445], [-4.557, -2.894, 1.775], [-3.038, -9.022, 1.775], [-1.519, -2.894, 1.775], [0.0, -9.022, 1.775], [-4.557, -4.785, 2.462], [-3.038, -10.913, 2.462], [-1.519, -4.785, 2.462], [0.0, -10.913, 2.462], [-4.557, -8.857, 3.178], [-3.038, -2.729, 3.178], [-1.519, -8.857, 3.178], [0.0, -2.729, 3.178], [-4.557, -10.747, 3.866], [-3.038, -4.619, 3.866], [-1.519, -10.747, 3.866], [0.0, -4.619, 3.866], [-4.557, -0.401, 4.196], [-3.038, -6.529, 4.196], [-1.519, -0.401, 4.196], [0.0, -6.529, 4.196], [-4.557, -7.522, 4.484], [-3.038, -1.394, 4.484], [-1.519, -7.522, 4.484], [0.0, -1.394, 4.484], [-4.555, -4.253, 5.007], [-3.038, -10.405, 5.027], [-1.52, -4.255, 5.005], [-0.001, -10.415, 5.036], [-4.556, -8.001, 6.28], [-3.046, -1.781, 6.267], [-1.506, -8.012, 6.265], [-0.011, -1.792, 6.263], [-4.538, -4.771, 6.76], [-1.524, -4.771, 6.758], [-3.045, -10.863, 6.795], [-6.078, -10.879, 6.808], [-3.033, -5.766, 7.022], [-6.068, -5.733, 7.05], [-4.555, -11.829, 7.148], [-1.531, -11.816, 7.194], [-4.554, -1.473, 7.421], [-1.545, -1.476, 7.432], [-3.038, -7.637, 7.461], [-6.063, -7.619, 7.466], [-4.544, -3.387, 7.993], [-1.56, -3.386, 7.986], [-3.03, -9.571, 8.137], [-6.05, -9.575, 8.153], [-6.075, -1.345, 8.793], [-1.522, -7.49, 8.804], [-3.044, -1.366, 8.912], [-4.571, -7.491, 8.916], [-0.035, -3.316, 9.169], [-1.484, -9.409, 9.412], [-3.123, -3.27, 9.564], [-4.539, -9.404, 9.543], [-3.106, -5.167, 9.696], [-0.093, -5.132, 9.721], [-4.494, -11.305, 10.095], [-1.586, -6.154, 10.213], [-1.351, -11.319, 10.22], [-5.9, -0.344, 10.37], [-4.646, -6.06, 10.351], [-2.951, -0.143, 10.42], [-4.784, -3.072, 10.587], [-1.468, -3.0, 10.574], [-2.957, -9.059, 10.636], [-0.028, -9.066, 10.753], [-0.193, -3.488, 11.984], [-0.402, -10.567, 12.224], [-2.561, -9.145, 12.273], [-0.425, -7.63, 12.388], [-2.146, -5.351, 12.653], [-2.784, -1.044, 12.718], [-5.32, -1.03, 12.76], [-4.549, -5.403, 12.815], [-4.484, -9.225, 13.432], [-2.667, -3.189, 13.85], [-2.675, -11.245, 13.937], [-2.667, -7.214, 14.063], [-5.045, -3.135, 14.305], [-5.11, -11.35, 14.348], [-5.059, -7.15, 14.475], [-0.887, -9.209, 14.807], [-0.683, -5.163, 14.816], [-0.964, -1.101, 14.814], [-3.779, -9.271, 16.051], [-3.864, -1.116, 15.674], [-3.81, -5.105, 15.79], [-2.112, -11.3, 16.28], [-2.096, -3.158, 16.226], [-2.081, -7.199, 16.364], [-5.802, -11.301, 16.647], [-5.795, -3.127, 16.649], [-5.769, -7.213, 16.739], [-1.546, -9.27, 17.769], [-1.576, -1.088, 17.618], [-1.548, -5.178, 17.68], [-5.269, -9.286, 18.108], [-5.236, -1.086, 17.955], [-5.224, -5.148, 18.018], [-3.512, -11.298, 18.491], [-3.488, -3.126, 18.454], [-3.508, -7.245, 18.539], [-0.469, -11.343, 19.526], [-0.458, -3.119, 19.532], [-0.466, -7.207, 19.512], [-2.194, -9.287, 20.047], [-2.209, -1.111, 19.967], [-2.188, -5.15, 19.992], [-4.588, -9.289, 20.393], [-4.59, -1.11, 20.315], [-4.574, -5.147, 20.34], [-2.759, -11.346, 21.363], [-2.743, -3.126, 21.388], [-2.745, -7.203, 21.31], [-5.145, -11.343, 21.712], [-5.124, -3.125, 21.737], [-5.14, -7.206, 21.656], [-0.79, -9.285, 22.192], [-0.798, -1.118, 22.172], [-0.786, -5.149, 22.178], [-3.825, -9.249, 23.164], [-3.845, -1.11, 23.25], [-3.822, -5.194, 23.212], [-2.108, -11.344, 23.686], [-2.098, -3.149, 23.749], [-2.065, -7.205, 23.596], [-5.785, -11.314, 24.024], [-5.757, -3.148, 24.084], [-5.787, -7.222, 23.934], [-1.564, -9.277, 24.964], [-1.538, -1.107, 25.055], [-1.532, -5.188, 25.057], [-5.252, -9.291, 25.339], [-5.237, -1.077, 25.479], [-5.224, -5.189, 25.423], [-3.522, -11.384, 25.915], [-3.47, -3.114, 26.028], [-3.556, -7.215, 25.652]]}}], "notes_on_the_results": {"notes": ["at electron barriers under 0.31 eV the Fermi level is inside r²SCAN's own conduction band, whose electrons may hold the barrier up", "the search could add or remove atoms at the chemical potentials given, as if from a reservoir, and the interface energy includes what that gained; had the two crystals been their only source, with pure elements left over, the same cells would give 2.18 J/m², or less if those elements reacted in turn", "the valence edge is the highest level on the k-mesh, without spin–orbit coupling, so the gap and the hole barrier may be a little over this method's converged values"]}, "run_times": ["structure search with the learned potential PET-MAD, 3 runs (230 to 250 atoms): 1,105 to 1,388 s each on 16 vCPUs (AMD EPYC).", "r²SCAN relaxation, 3 runs (230 to 250 atoms): 612 to 862 s each on 16 vCPUs (Intel Xeon).", "r²SCAN single point (230 atoms): 555 s on 60 vCPUs (AMD EPYC).", "r²SCAN single point (231 atoms): 174 s on 60 vCPUs (AMD EPYC).", "r²SCAN single point (250 atoms): 387 s on 16 vCPUs (Intel Xeon)."]}